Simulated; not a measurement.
{"formula": "Pd3Cu2Au4", "space_group": "C2/m", "property": "optical response and colour of a metal", "method": {"name": "r²SCAN", "program": "dft", "known_error": "In our tests on 21 metals, its reflectance near 633 nm missed the measured one by 4 percentage points in the median, but by 19 to 28 in copper, TiN and AuAl₂, and in an earlier test by 38 in VN."}, "notes": ["The spectrum is that of independent particles, without local fields or spin–orbit coupling. The free electrons' damping isn't calculated, but taken as 0.1 eV. The transitions between bands are smeared by 0.1 eV, and their lifetimes, which would smooth peaks and dips, are left out.", "A reflectance is a flat surface's at normal incidence, and the colour is that of its mirror reflection in daylight. They and ε are means over polarisations. The film is free-standing and has that mean ε, and the sunlight is AM1.5G. The sphere is far smaller than the wavelength, and a value for a range is a mean over photon energy.", "r²SCAN puts the filled d bands of Cu and Au too high, so any transitions from them begin too low, in a true metal by some tenths of an eV.", "The lowest plasmon is taken as the first energy at which ε₁ rises through zero with an ε₂ under 2, or under 5 if that zero is sharp."], "structure": {"cell": {"a": 8.733, "b": 3.968, "c": 8.359, "beta": 107.07}, "sites": [["Pd", "2a", 0, 0, 0], ["Pd", "4i", 0.3321, 0, 0.4447], ["Cu", "4i", 0.3305, 0, 0.774], ["Au", "4i", 0.0036, 0, 0.3314], ["Au", "4i", 0.3334, 0, 0.1112]], "relaxed_in": "r²SCAN", "starting_structure": "a calculated one from the Alexandria database"}, "values": {"unscreened_plasma_energy_of_free_electrons_eV": 6.03, "least_unscreened_plasma_energy_over_polarisations_eV": 5.68, "polarisation_of_plasmon_and_onset": "in the direction in which the crystal conducts best", "lowest_plasmon_eV": null, "interband_onset_eV": null, "reflectance_percent": {"450 nm": 51, "550 nm": 58, "633 nm": 62, "650 nm": 63}, "permittivity_at_633_nm": {"ε1": -8.1, "ε2": 16}, "interband_ε2": {"0.5 eV": 30, "0.75 eV": 16, "1 eV": 20, "1.25 eV": 22, "1.5 eV": 21, "2 eV": 15, "3 eV": 10, "5 eV": 5.0}, "plasmonic_quality_−ε1/ε2_at_633_nm": 0.51, "colour_CIELAB": {"L*": 81, "a*": 1, "b*": 6, "C*": 6}, "sunlight_absorbed_by_an_opaque_piece_percent": 34, "daylight_through_a_10_nm_film_percent": 30, "width_of_hyperbolic_range_eV": 0.0, "absorption_of_a_small_sphere_in_water_um2_per_um3": {"400 to 700 nm": 21, "700 to 1350 nm": 5.3}, "mean_interband_ε2_from_800_to_2500_nm": 20}, "ground_state": {"method": "r²SCAN", "program": "dft", "energy_above_hull_meV_per_atom": 25, "magnetic_order": "none"}, "notes_on_the_results": {"notes": ["The free electrons' plasma energy is 6.03 eV (6.5 nearly perpendicular to the ab plane, 5.9 at 3° from a and 5.7 along b). The plasmon is given for light polarised in the direction in which the crystal conducts best. That polarisation's ε₁ first rises through zero at 6.66 eV, but with an ε₂ of 3.8 that is too damped to count as a plasmon. With such a loss a zero counts only if its width is under a fifth of its energy, and this one's width is more than that energy. That polarisation has no plasmon up to 24 eV.", "Up to 8 eV, the mean ε₂ of the transitions between bands has a local peak of 22 at 1.2 eV. For light polarised in the direction in which the crystal conducts best, the ε₂ of the transitions between bands is already over 1 at 0.3 eV, the lowest energy that is looked at, so no onset is given.", "The absorption of a small sphere of it in water has no strong, clear peak between 0.5 and 5 eV, but rises to 87 μm² per μm³ by 5 eV. The sphere's plasmon needs ε₁ near −3.5 and a small ε₂.", "From 5.66 eV to 7.08 eV, ε₁ is negative for one polarisation and positive for another. But to count as hyperbolic it has to be larger in size than ε₂ in both, and no such range is 0.05 eV wide. Within that stretch it comes nearest at 5.97 eV, where ε is −0.24 + 4.2i at 36° from c and 0.24 + 4.3i at 19° from a."]}, "run_times": {"this_property": ["r²SCAN single point with independent-particle optics (9 atoms, 480 k-points, 240-point k-mesh for the optics, 144 bands, k·p interpolation between the k-points): 3.9 min on 4 vCPUs (Intel Xeon)."]}}